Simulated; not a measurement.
{"formula": "LaTa2O6", "space_group": "C2/m", "property": "electric field gradients and quadrupole couplings", "method": {"name": "r²SCAN", "program": "dft", "known_error": "In our tests on 74 crystals, 83 quadrupole couplings of various elements lay typically 10% from the measured ones, and within 25% four times in five, though small ones can be far off."}, "notes": ["The gradients are for atoms at rest. Vzz is the tensor's principal value of largest size. A coupling is the size of eQVzz/h, for the isotope's tabulated quadrupole moment Q (Stone, IAEA, INDC(NDS)-0833, 2021). A site's number counts its element's sites in the structure's order.", "Spin–orbit coupling is left out, which can move the gradients at and beside Ta. In our tests it moved some heavy elements' by next to nothing, and Bi's in Bi₂Se₃ by over half."], "caution": "Some of these results are doubtful; see the notes after them.", "structure": {"cell": {"a": 9.59, "b": 4.053, "c": 7.266, "beta": 114.95}, "sites": [["La", "2a", 0, 0, 0], ["Ta", "4i", 0.183, 0, 0.5949], ["O", "4i", 0.0108, 0, 0.6779], ["O", "4i", 0.3072, 0, 0.4074], ["O", "4i", 0.3426, 0, 0.8602]], "relaxed_in": "r²SCAN", "starting_structure": "a calculated one from the Alexandria database"}, "values": {"sites": {"La": {"Vzz_1e21_V_per_m2": 24.3, "asymmetry": 0.09, "Vzz_axis": "at 77° to its shortest bond (to O)", "isotope": "139La", "quadrupole_coupling_size_MHz": 121, "highest_NQR_line_MHz": 26.0}, "Ta": {"Vzz_1e21_V_per_m2": -15.5, "asymmetry": 0.66, "isotope": "181Ta", "quadrupole_coupling_size_MHz": 1185, "highest_NQR_line_MHz": 242}, "O1": {"Vzz_1e21_V_per_m2": 1.61, "asymmetry": 0.34, "isotope": "17O", "quadrupole_coupling_size_MHz": 0.997, "highest_NQR_line_MHz": 0.293}, "O2": {"Vzz_1e21_V_per_m2": -2.85, "asymmetry": 0.53, "isotope": "17O", "quadrupole_coupling_size_MHz": 1.76, "highest_NQR_line_MHz": 0.504}, "O3": {"Vzz_1e21_V_per_m2": 2.16, "asymmetry": 0.7, "isotope": "17O", "quadrupole_coupling_size_MHz": 1.34, "highest_NQR_line_MHz": 0.372}}}, "ground_state": {"method": "r²SCAN", "program": "dft", "energy_above_hull_meV_per_atom": 87, "magnetic_order": "none"}, "notes_on_the_results": {"notes": ["At Ta, O1, O2 and O3, a coarser mesh of k-points may change the gradient by up to a quarter, or by 0.04 × 10²¹ V/m² where it is small."]}, "run_times": {"this_property": ["r²SCAN single point with electric field gradients, 2 runs (9 atoms): 17 s (1,536 k-points) and 30 s (3,200 k-points) on 16 vCPUs (AMD EPYC)."]}}